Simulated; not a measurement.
{"formula": "MgAl2O4", "space_group": "R3m", "property": "relaxed structure and formation energy", "method": {"name": "r²SCAN", "program": "dft", "known_error": "On oxides and halides in our tests, it missed measured formation enthalpies by 0.07 eV per atom and volumes by 1% on average. Its competing phases and elements may have used any of our builds. Put on one zero, their energies agreed within 0.13 meV per atom in nine of ten, but about one magnetic run in fifty ended in another state."}, "notes": ["A learned potential took the relaxation's first steps, and DFT finished it. No distortion of lower symmetry was looked for, except any that an order of spins or orbitals brings, so the crystal may be unstable against one.", "The hull is built from a list of measured and predicted phases of these elements, in the same method. Most of those were relaxed by a learned potential and then loosely by DFT, which in a few left the potential's cell as it was.", "A label such as Mg1 counts that element's sites, in the structure's order.", "The formation energy is relative to hcp Mg, fcc Al and O₂ molecules.", "The gap in r²SCAN is typically 20 to 30% too narrow, by our tests."], "structure": {"cell": {"a": 5.701, "c": 56.127}, "sites": [["Mg", "3a", 0, 0, 0], ["Mg", "3a", 0, 0, 0.0605], ["Mg", "3a", 0, 0, 0.1549], ["Mg", "3a", 0, 0, 0.3114], ["Mg", "3a", 0, 0, 0.4046], ["Mg", "3a", 0, 0, 0.561], ["Mg", "3a", 0, 0, 0.8106], ["Mg", "3a", 0, 0, 0.9051], ["Al", "3a", 0, 0, 0.2496], ["Al", "3a", 0, 0, 0.5002], ["Al", "3a", 0, 0, 0.656], ["Al", "3a", 0, 0, 0.7504], ["Al", "9b", 0.1623, 0.8377, 0.1138], ["Al", "9b", 0.1621, 0.8379, 0.8639], ["Al", "9b", 0.1639, 0.8361, 0.3637], ["Al", "9b", 0.1642, 0.8358, 0.6142], ["O", "3a", 0, 0, 0.0953], ["O", "3a", 0, 0, 0.2165], ["O", "3a", 0, 0, 0.3453], ["O", "3a", 0, 0, 0.4669], ["O", "3a", 0, 0, 0.5961], ["O", "3a", 0, 0, 0.7176], ["O", "3a", 0, 0, 0.8454], ["O", "3a", 0, 0, 0.9637], ["O", "9b", 0.1463, 0.8537, 0.6774], ["O", "9b", 0.1604, 0.8396, 0.1782], ["O", "9b", 0.1597, 0.8403, 0.4282], ["O", "9b", 0.1634, 0.8366, 0.9281], ["O", "9b", 0.1793, 0.8207, 0.048], ["O", "9b", 0.1803, 0.8197, 0.5487], ["O", "9b", 0.1804, 0.8196, 0.7985], ["O", "9b", 0.1857, 0.8143, 0.3003]], "relaxed_in": "r²SCAN", "before_relaxation": {"source": "a calculated one from the Materials Project", "space_group": "R3m", "cell": {"a": 5.76, "c": 56.763}, "sites": [["Mg", "3a", 0, 0, 0], ["Mg", "3a", 0, 0, 0.0609], ["Mg", "3a", 0, 0, 0.1552], ["Mg", "3a", 0, 0, 0.3115], ["Mg", "3a", 0, 0, 0.4049], ["Mg", "3a", 0, 0, 0.5609], ["Mg", "3a", 0, 0, 0.8108], ["Mg", "3a", 0, 0, 0.9051], ["Al", "3a", 0, 0, 0.2497], ["Al", "3a", 0, 0, 0.5006], ["Al", "3a", 0, 0, 0.6561], ["Al", "3a", 0, 0, 0.7508], ["Al", "9b", 0.1621, 0.8379, 0.1141], ["Al", "9b", 0.1617, 0.8383, 0.8641], ["Al", "9b", 0.1639, 0.8361, 0.3638], ["Al", "9b", 0.1641, 0.8359, 0.6142], ["O", "3a", 0, 0, 0.0955], ["O", "3a", 0, 0, 0.2167], ["O", "3a", 0, 0, 0.3455], ["O", "3a", 0, 0, 0.4672], ["O", "3a", 0, 0, 0.5962], ["O", "3a", 0, 0, 0.718], ["O", "3a", 0, 0, 0.8455], ["O", "3a", 0, 0, 0.9638], ["O", "9b", 0.1462, 0.8538, 0.6776], ["O", "9b", 0.1603, 0.8397, 0.1783], ["O", "9b", 0.1597, 0.8403, 0.4284], ["O", "9b", 0.1636, 0.8364, 0.9283], ["O", "9b", 0.1794, 0.8206, 0.0481], ["O", "9b", 0.1803, 0.8197, 0.5488], ["O", "9b", 0.1805, 0.8195, 0.7986], ["O", "9b", 0.1858, 0.8142, 0.3004]]}}, "values": {"formation_energy_eV_per_atom": -3.223, "energy_above_hull_meV_per_atom": 31, "cohesive_energy_eV_per_atom": 6.12, "band_gap_eV": 5.37, "gap_is_direct": true, "least_direct_gap_eV": 5.37, "density_g_per_cm3": 3.59, "volume_Å3_per_atom": 9.4, "magnetic_order": "none", "dimensions_of_bonding": 3, "is_polar": true, "nearest_neighbours_Å": {"Al–O": 1.81, "Mg–O": 1.9}, "neighbours": {"Mg1": "4 O (3 at 1.94 and 1 at 2.04 Å) [MgO₄ tetrahedron]", "Mg2, Mg4, Mg6 and Mg7": "4 O at 1.90 to 1.97 Å [MgO₄ tetrahedron]", "Mg3, Mg5 and Mg8": "6 O at 1.99 to 2.07 Å [MgO₆ octahedron, angles 82 to 97°]", "Al1, Al2 and Al4": "4 O at 1.81 to 1.87 Å [AlO₄ tetrahedron]", "Al3, Al5, Al6, Al7 and Al8": "6 O at 1.86 to 2.04 Å [AlO₆ octahedron, angles 81 to 98°]", "O1, O3, O5, O7, O8, O9, O10, O11, O12 and O16": "3 Al at 1.81 to 1.97 Å and 1 Mg at 1.90 to 2.07 Å", "O2, O4 and O6": "4 Al at 1.84 to 2.04 Å", "O13, O14 and O15": "2 Al at 1.86 Å and 2 Mg at 1.91 to 2.00 Å"}, "shortest_distances_of_other_pairs_Å": {"Al–Al": 2.77, "Mg–Al": 2.81, "Mg–Mg": 3.35}, "lowest_mixture_of_other_formulas": [{"formula": "Mg3Al14O24", "space_group": "Cm", "share_of_atoms": 0.837, "formation_energy_eV_per_atom": -3.26, "structure_is_from": "the Materials Project"}, {"formula": "MgO", "space_group": "Fm-3m", "share_of_atoms": 0.163, "formation_energy_eV_per_atom": -2.973, "structure_is_from": "the Materials Project"}], "energy_above_that_mixture_meV_per_atom": -10}, "measured": ["Measured on MgAl2O4 (Fd-3m): cohesive energy 6.101 eV per atom.", "Measured on MgAl2O4 (spinel, Fd-3m): density 3.58 g/cm³ (transparent ceramic).", "Measured on MgAl2O4 (Fd-3m): density 3.578 g/cm³ (single crystal).", "Measured on MgAl2O4 (Fd-3m): density 3.58 g/cm³ (293 K).", "Measured on MgAl2O4 (spinel, Fd-3m): formation enthalpy -2299.9 kJ/mol, or -3.4053 eV/atom.", "Measured on MgAl2O4 (spinel, Fd-3m): formation enthalpy -552.8 kcal/mol (298 K).", "Measured on MgAl2O4 (spinel, Fd-3m): formation enthalpy -2299.3 kJ/mol (298 K).", "Measured on MgAl2O4 (Fd-3m): volume 9.42 Å³/atom (diffraction).", "Measured on MgAl2O4 (Fd-3m): volume 9.45 Å³/atom (diffraction)."], "notes_on_the_results": {"notes": ["Through its 4 to 6 O, each Mg shares edges with 0 to 6 Al, and corners with 0 to 3 Mg (Mg–O–Mg 118 to 119°) and 3 to 12 Al. Through its 4 to 6 O, each Al shares edges with 0 to 2 Mg and 0 to 6 Al, and corners with 3 to 6 Mg and 0 to 9 Al (Al–O–Al 123 to 125°).", "The crystal lies 31 meV per atom above another structure of this formula, a measured one (COD 9005807) in space group Fd-3m. That structure has a formation energy of −3.254 eV per atom and 9.4 Å³ per atom, and is listed with 14 atoms in its primitive cell. On its own mesh of k-points, that structure's gap is 6.2 eV in r²SCAN.", "No moments survive from a start with parallel spins.", "The band gap is direct, at Γ."]}, "run_times": {"relaxation_and_ground_state": ["The learned potential PET-MAD, first guess at the structure, which DFT may not use (56 atoms): 19 s on 4 vCPUs (AMD EPYC).", "r²SCAN single point, 2 runs (56 atoms): 15 s (16 k-points, spin-polarised) and 25 s (100 k-points) on 16 vCPUs (Intel Xeon).", "r²SCAN relaxation (56 atoms, 16 k-points, 4 steps): 13 s on 16 vCPUs (Intel Xeon).", "r²SCAN single point with band energies, 2 runs (56 atoms, 16 k-points): 29 s (bands at 35 k-points) and 31 s (bands at 19 k-points) on 16 vCPUs (Intel Xeon).", "Together these used 31 vCPU-minutes."]}}